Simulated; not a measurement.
{"formula": "Pd5Bi", "space_group": "C2/m", "property": "relaxed structure and formation energy", "method": {"name": "r²SCAN", "program": "dft", "known_error": "On alloys and other crystals with few anions or none in our tests, it missed measured formation enthalpies by 0.05 eV per atom and volumes by 1.5% on average. Its competing phases and elements may have used one too. Put on one zero, their energies agreed within 0.13 meV per atom in nine of ten, but about one magnetic run in fifty ended in another state."}, "notes": ["A learned potential took the relaxation's first steps, and DFT finished it. No distortion of lower symmetry was looked for, except any that an order of spins or orbitals brings, so the crystal may be unstable against one.", "The values with spin–orbit coupling rest on a further run, with no atom moved. All the others leave it out. In our tests on four compounds of Pb, formation energies lay 0.12 eV per atom below measured enthalpies on average without the coupling, and 0.03 below with it.", "The hull is built from a list of measured and predicted phases of these elements, in the same method. Most of those were relaxed by a learned potential and then loosely by DFT, which in a few left the potential's cell as it was.", "In our tests the cohesive energies of 22 transition metals missed by 0.4 eV per atom on average, and a compound carries its elements' errors in proportion.", "Without spin–orbit coupling, which lowers free atoms of Tl, Pb, Bi and Po, the cohesive energy is too high.", "The states at the Fermi level are averaged over about 0.1 eV.", "A label such as Pd1 counts that element's sites, in the structure's order."], "structure": {"cell": {"a": 4.916, "b": 8.695, "c": 4.865, "beta": 108.95}, "sites": [["Pd", "2a", 0, 0, 0], ["Pd", "4g", 0, 0.3288, 0], ["Pd", "4h", 0, 0.1655, 0.5], ["Bi", "2d", 0, 0.5, 0.5]], "relaxed_in": "r²SCAN", "before_relaxation": {"source": "a calculated one from the Alexandria database", "space_group": "C2/m", "cell": {"a": 4.958, "b": 8.804, "c": 4.9, "beta": 108.7}, "sites": [["Pd", "2a", 0, 0, 0], ["Pd", "4g", 0, 0.3284, 0], ["Pd", "4h", 0, 0.1654, 0.5], ["Bi", "2d", 0, 0.5, 0.5]]}}, "values": {"formation_energy_eV_per_atom": -0.195, "energy_above_hull_meV_per_atom": 0, "cohesive_energy_eV_per_atom": 3.99, "band_gap_eV": 0.0, "states_at_fermi_level_per_eV_per_atom": 0.44, "unenhanced_sommerfeld_coefficient_mJ_per_K2_per_mol_of_atoms": 1.05, "density_g_per_cm3": 12.52, "volume_Å3_per_atom": 16.39, "magnetic_order": "none", "formation_energy_with_spin_orbit_eV_per_atom": -0.154, "band_gap_with_spin_orbit_eV": 0.0, "states_at_fermi_level_with_spin_orbit_per_eV_per_atom": 0.47, "dimensions_of_bonding": 3, "is_polar": false, "nearest_neighbours_Å": {"Pd–Pd": 2.81, "Pd–Bi": 2.84}, "neighbours": {"Pd1": "10 Pd (4 at 2.83, 2 at 2.86 and 4 at 2.87 Å) and 2 Bi at 2.84 Å [cuboctahedron]", "Pd2": "10 Pd at 2.81 to 2.98 Å and 2 Bi at 2.85 Å [cuboctahedron]", "Pd3": "9 Pd at 2.82 to 2.88 Å and 3 Bi (2 at 2.85 and 1 at 2.91 Å) [cuboctahedron]", "Bi": "12 Pd (2 at 2.84, 8 at 2.85 and 2 at 2.91 Å) [cuboctahedron]"}, "lowest_mixture_of_other_formulas": [{"formula": "Pd13Bi2", "space_group": "P-1", "share_of_atoms": 0.5, "formation_energy_eV_per_atom": -0.161, "structure_is_from": "our own calculations"}, {"formula": "Pd4Bi", "space_group": "I4/m", "share_of_atoms": 0.5, "formation_energy_eV_per_atom": -0.21, "structure_is_from": "our own calculations"}], "energy_above_that_mixture_meV_per_atom": -9}, "notes_on_the_results": {"notes": ["The formation energy is relative to fcc Pd (ferromagnetic in r²SCAN, unlike the real metal; the moments lower it by about 10 meV per atom) and rhombohedral Bi.", "Another structure of this formula, one built by analogy with a form of Pd₅As, in space group Cmme, lies 10 meV per atom above the crystal.", "The relaxed crystal is itself among the listed phases, one from Alexandria.", "No lower state came from starting with parallel spins."]}, "run_times": {"relaxation_and_ground_state": ["The learned potential PET-MAD, first guess at the structure, which DFT may not use (6 atoms): 14 s on 4 vCPUs (AMD EPYC).", "r²SCAN single point, 5 runs (6 atoms): from 10 s (96 k-points, spin-polarised) to 33 s (10×10×10 k-mesh) on 4 vCPUs (AMD EPYC), summing to 98 s.", "r²SCAN relaxation (6 atoms, 448 k-points, 6 steps): 13 s on 16 vCPUs (AMD EPYC).", "r²SCAN single point with band energies (6 atoms, 8×8×8 k-mesh, bands at 654 k-points): 13 s on 16 vCPUs (AMD EPYC).", "r²SCAN single point with density of states (6 atoms, 192 k-points, 1,536-point k-mesh for the density of states): 11 s on 16 vCPUs (AMD EPYC).", "r²SCAN+SOC single point with density of states (6 atoms, 192 k-points, 1,536-point k-mesh for the density of states): 38 s on 16 vCPUs (AMD EPYC).", "Together these used 27 vCPU-minutes."]}}